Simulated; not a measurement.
{"formula": "Mg2Cu3Ge", "space_group": "R-3m", "property": "plasma frequency and Fermi velocity", "method": {"name": "r²SCAN", "program": "The DFT code and BoltzTraP2 26.3.1", "known_error": "In our tests on 28 metals, its plasma frequencies missed the measured ones by 13% in the median and were mostly too high, most of all in the magnets Fe and FeSn, at 1.7 and 2.6 times the measured."}, "notes": ["BoltzTraP2 interpolated the bands from 670 irreducible k-points. The sums over the Fermi surface are at 300 K, without spin–orbit coupling. The plasma frequency is Drude's, unscreened. All electrons are taken to have one mean free path λ, which isn't calculated. Correlations that make electrons heavier are left out."], "caution": "The crystal's structure or ground state is in some doubt; see the notes after the results.", "structure": {"cell": {"a": 5.013, "c": 12.019}, "sites": [["Mg", "6c", 0, 0, 0.376], ["Cu", "9d", 0.5, 0, 0.5], ["Ge", "3a", 0, 0, 0]], "relaxed_in": "r²SCAN", "starting_structure": "a calculated one from the Alexandria database"}, "values": {"plasma_frequency_eV": 6.16, "rms_fermi_velocity_1e5_m_per_s": 9.39, "resistivity_times_mean_free_path_1e-16_ohm_m2": 12.6, "lowest_plasma_frequency_eV": 6.05, "highest_plasma_frequency_eV": 6.38, "resistivity_times_mean_free_path_along_best_axis_1e-16_ohm_m2": 12.2, "resistivity_times_mean_free_path_along_worst_axis_1e-16_ohm_m2": 12.9}, "ground_state": {"method": "r²SCAN", "program": "dft", "energy_above_hull_meV_per_atom": 33, "magnetic_order": "none"}, "notes_on_the_results": {"notes": ["The plasma frequency is 6.05 eV in the ab plane and 6.38 along c, with a root mean square of 6.16. On their own k-mesh, these sums have 0.24 states per eV and atom at the Fermi level.", "The resistivity times λ is 12.9 × 10⁻¹⁶ Ω m² in the ab plane and 12.2 along c, with a harmonic mean of 12.6.", "The remaining notes are on the crystal's structure and ground state.", "The crystal lies 33 meV per atom above another structure of this formula, one from the Materials Project in space group P6_3/mmc."]}, "run_times": {"this_property": ["r²SCAN single point with band energies, 4 runs (6 atoms, 8×8×8 k-mesh): from 15 s (bands at 111 k-points) to 31 s (bands at 320 k-points) on 4 vCPUs (Intel Xeon), summing to 94 s.", "r²SCAN single point with band energies (6 atoms, 8×8×8 k-mesh, bands at 670 k-points): 9 s on 16 vCPUs (Intel Xeon).", "BoltzTraP2, band interpolation and Boltzmann transport, 3 runs (6 atoms, 3 bands): from 7 s (111 irreducible k-points) to 9 s (670 irreducible k-points) on 4 vCPUs (AMD EPYC), summing to 23 s.", "Together these used 10 vCPU-minutes."]}}